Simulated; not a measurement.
{"material": "amorphous Ta₀.₉Be₀.₁O₂.₀₁N₀.₂₂ on monolayer WSe₂", "family": "amorphous insulators on monolayer channels", "design": {"channel": "WSe2", "host": "Ta", "guest": "Be", "share": 0.1, "nitrogen": 0.1}, "what": "one periodic stack of amorphous Ta₀.₉Be₀.₁O₂.₀₁N₀.₂₂ and monolayer WSe₂, with two interfaces", "formula": "Be4Ta35W12H8N9O82Se24", "method": "A stack is periodic, with one perfect trigonal prismatic sheet of 12 formula units between the two faces of a film of the insulator. The film was melted and quenched alone by the learned potential PET-MAD, with every mass set to 25 u, and four hydrogens on each face, which extra anions balance (two H₂O in an oxide). Restraints kept it within 21 Å, the anions apart, and each hydrogen on an anion near its face. That potential, with D3's dispersion, laid the sheet on the film and set the stack's height. Then r²SCAN+rVV10 relaxed its atoms for up to about eight steps at Γ, and r²SCAN at one other k-point lined up the sheet and the film's middle by the potentials at their atoms. The insulator's edges are medians over 6 cells of the glass alone, which PET-MAD quenched and r²SCAN relaxed. They are from PBE0 with 1/ε∞ of exact exchange, in one snapshot of PET-MAD's zero-point and 300 K vibrations. The sheet is cut from the 2H crystal, as r²SCAN+rVV10 relaxes that. Its edges are the free sheet's in HSE06, each moved as spin–orbit coupling moves r²SCAN's. The code is our DFT code, but for the crystal, the spin–orbit shifts and the glass's ε∞, which are VASP's.", "check_against_measurements": {"summary": "This method failed its check, against 20 barriers for holes by photoemission on MoS₂ and WS₂ of one or more layers. A change of insulator was 1.31 eV off (root mean square), where 0.5 was allowed and predicting no change gives 1.28. The values were 1.0 eV off, and the worst, one each of TiO₂ and ZnO, 2.5 eV. Three changes of channel on silica were 0.95 eV off, against 0.57. Six conduction edges by internal photoemission were from 0.4 eV too low to 1.4 eV too high. These figures are from before hydrogen was tethered to the anions in the melt. The channel's gap, which the barrier for electrons subtracts, is unchecked, as are the density, the permittivity and the bonds.", "properties": {}}, "caveats": ["The barriers rest on the dipoles of the film's faces, which the potential and the assumed amount of hydrogen set, and the standard errors leave that out. The potential feels no long-range field, and nothing keeps a film unpolarised. So a stack's barriers are for the film's middle, between faces whose own can differ by 2 eV. An insulator that is grown on a sheet may meet it quite differently, and its screening of the sheet's gap isn't included.", "A stack has a gap if r²SCAN gives it over 0.3 eV at its one k-point. The others are averaged in, and the mean is unsound if they are the majority.", "By our own rule, a cell is partly crystallised if its cations' strongest Bragg peak is over half a perfect crystal's. Glassy ones have 0.15 to 0.4 of it, and some lie between.", "The hybrid's gaps of these glasses can miss those of real films by about 2 eV either way. Silica's is 9.9 eV against a measured 8.9 (Afanas'ev and Stesmans, 2000).", "The quick quench leaves defects in some films, such as molecules of water, or silicon with under four anions."], "this_stack": {"electron_barrier_ev": 0.525, "hole_barrier_ev": 2.39, "r2scan_gap_at_one_k_point_ev": 2.125}, "mean_of_all_stacks": {"electron_barrier_ev": 0.131, "hole_barrier_ev": 2.779, "percent_with_a_gap": 100.0}, "partly_crystallised": false, "strongest_bragg_peak_of_the_cations": 0.216, "closest_pair_across_without_hydrogen": {"atoms": "Se–O", "angstrom": 2.94}, "hydrogens_on_no_anion": 0, "oxygens_with_two_or_more_hydrogens": 0, "quench_ps": 14.7, "structure_from_learned_potential": {"lattice_angstrom": [[11.424, 0.0, 0.0], [-5.712, 9.894, 0.0], [0.0, 0.0, 27.218]], "sites_fractional": [["W", 0.1711, 0.6764, 0.0591], ["Se", 0.8381, 0.3423, 0.9978], ["Se", 0.8379, 0.3423, 0.12], ["W", 0.3379, 0.0096, 0.0591], ["Se", 0.0054, 0.6771, 0.9978], ["Se", 0.0044, 0.6761, 0.1203], ["W", 0.1703, 0.1756, 0.0594], ["Se", 0.8387, 0.8436, 0.9979], ["Se", 0.8374, 0.843, 0.1204], ["W", 0.3367, 0.5093, 0.059], ["Se", 0.0048, 0.1762, 0.9979], ["Se", 0.0042, 0.1763, 0.1205], ["W", 0.5046, 0.8453, 0.0584], ["Se", 0.1707, 0.5095, 0.998], ["Se", 0.1713, 0.5097, 0.1203], ["W", 0.5037, 0.3419, 0.0591], ["Se", 0.1712, 0.0096, 0.9981], ["Se", 0.1712, 0.0096, 0.1205], ["W", 0.6722, 0.678, 0.059], ["Se", 0.3364, 0.3414, 0.9986], ["Se", 0.3376, 0.3432, 0.1201], ["W", 0.8378, 0.0097, 0.0591], ["Se", 0.5042, 0.6769, 0.9982], ["Se", 0.5042, 0.6787, 0.1188], ["W", 0.6709, 0.1757, 0.059], ["Se", 0.337, 0.8432, 0.9975], ["Se", 0.3381, 0.8431, 0.1202], ["W", 0.8396, 0.5097, 0.0588], ["Se", 0.5042, 0.1762, 0.9979], ["Se", 0.5047, 0.1766, 0.1204], ["W", 0.0045, 0.8431, 0.0593], ["Se", 0.6718, 0.5093, 0.9986], ["Se", 0.6722, 0.5103, 0.1189], ["W", 0.0046, 0.3428, 0.0591], ["Se", 0.6721, 0.0106, 0.9974], ["Se", 0.6709, 0.0095, 0.1203], ["O", 0.0075, 0.225, 0.4985], ["O", 0.0092, 0.3156, 0.6574], ["O", 0.5378, 0.0306, 0.3253], ["O", 0.2685, 0.9148, 0.6707], ["O", 0.729, 0.5105, 0.4589], ["Ta", 0.4336, 0.0709, 0.4817], ["Ta", 0.122, 0.0472, 0.314], ["O", 0.0693, 0.7056, 0.6222], ["Ta", 0.8139, 0.1473, 0.636], ["Ta", 0.2093, 0.1534, 0.7964], ["Ta", 0.2734, 0.5617, 0.3359], ["O", 0.771, 0.1964, 0.2568], ["N", 0.4042, 0.8691, 0.8365], ["O", 0.017, 0.8287, 0.7031], ["N", 0.7766, 0.6843, 0.2719], ["O", 0.85, 0.7922, 0.4406], ["O", 0.6019, 0.2195, 0.448], ["O", 0.4842, 0.6857, 0.841], ["Ta", 0.8762, 0.1121, 0.7639], ["Ta", 0.9754, 0.4366, 0.3597], ["O", 0.6608, 0.8144, 0.2512], ["Ta", 0.8114, 0.8574, 0.3064], ["O", 0.464, 0.2176, 0.3692], ["O", 0.7154, 0.9244, 0.8016], ["Ta", 0.5772, 0.8991, 0.5519], ["O", 0.2799, 0.2911, 0.844], ["Ta", 0.6389, 0.2281, 0.7392], ["O", 0.5197, 0.5329, 0.2004], ["O", 0.3266, 0.7603, 0.3444], ["O", 0.1438, 0.5274, 0.391], ["O", 0.5368, 0.4422, 0.4007], ["O", 0.3776, 0.606, 0.5934], ["O", 0.2329, 0.4927, 0.8752], ["O", 0.772, 0.7443, 0.7054], ["O", 0.1184, 0.5306, 0.5731], ["O", 0.0095, 0.974, 0.5182], ["O", 0.4981, 0.4922, 0.9044], ["O", 0.2655, 0.0617, 0.744], ["O", 0.7701, 0.9962, 0.3203], ["O", 0.2773, 0.2875, 0.7467], ["O", 0.5372, 0.0416, 0.5254], ["Ta", 0.9118, 0.044, 0.4889], ["Ta", 0.9049, 0.6606, 0.5947], ["O", 0.8184, 0.2559, 0.5851], ["O", 0.8649, 0.4389, 0.4147], ["Ta", 0.3683, 0.9374, 0.3539], ["O", 0.4042, 0.2098, 0.508], ["O", 0.4701, 0.4851, 0.7915], ["O", 0.8934, 0.8205, 0.6129], ["O", 0.9167, 0.0386, 0.42], ["N", 0.9084, 0.2466, 0.3592], ["O", 0.4751, 0.688, 0.7415], ["Ta", 0.5626, 0.6042, 0.2589], ["O", 0.6231, 0.7574, 0.5602], ["O", 0.1216, 0.4678, 0.3011], ["Ta", 0.6522, 0.3575, 0.4029], ["Be", 0.7578, 0.348, 0.576], ["N", 0.8531, 0.0266, 0.7039], ["O", 0.0503, 0.7011, 0.4515], ["Ta", 0.3116, 0.0939, 0.6723], ["O", 0.2514, 0.0311, 0.8341], ["O", 0.0033, 0.552, 0.7215], ["O", 0.2419, 0.4138, 0.6773], ["O", 0.12, 0.074, 0.6683], ["Ta", 0.4744, 0.6115, 0.5268], ["O", 0.11, 0.9644, 0.4286], ["N", 0.5584, 0.4481, 0.2963], ["Ta", 0.6892, 0.6475, 0.4166], ["Ta", 0.7383, 0.1503, 0.3188], ["O", 0.1652, 0.3111, 0.5742], ["O", 0.2257, 0.953, 0.3265], ["O", 0.4759, 0.4532, 0.5526], ["Ta", 0.088, 0.8699, 0.4856], ["O", 0.019, 0.0854, 0.7962], ["O", 0.5184, 0.4942, 0.6891], ["Ta", 0.7015, 0.5556, 0.6985], ["O", 0.2876, 0.2042, 0.2947], ["O", 0.9389, 0.7161, 0.5248], ["O", 0.2845, 0.4972, 0.4972], ["O", 0.6621, 0.9837, 0.6137], ["Ta", 0.9081, 0.5471, 0.4809], ["O", 0.9837, 0.9829, 0.2674], ["Ta", 0.4415, 0.2797, 0.5732], ["Ta", 0.1298, 0.7436, 0.7015], ["O", 0.3794, 0.8547, 0.5897], ["Be", 0.3304, 0.9535, 0.5708], ["Ta", 0.2651, 0.6695, 0.6091], ["O", 0.3495, 0.0798, 0.5984], ["O", 0.5654, 0.6376, 0.4648], ["N", 0.7678, 0.5417, 0.6394], ["O", 0.9986, 0.4478, 0.4891], ["O", 0.6818, 0.7432, 0.3598], ["O", 0.938, 0.536, 0.3099], ["O", 0.2079, 0.8072, 0.7624], ["O", 0.2315, 0.5054, 0.7626], ["Ta", 0.3517, 0.974, 0.7933], ["O", 0.3265, 0.2633, 0.6319], ["Ta", 0.4158, 0.3386, 0.3401], ["O", 0.9562, 0.8885, 0.3511], ["Ta", 0.3795, 0.4856, 0.7325], ["O", 0.5041, 0.1587, 0.789], ["O", 0.9527, 0.0956, 0.617], ["O", 0.0916, 0.1556, 0.3547], ["Ta", 0.1003, 0.4571, 0.7116], ["Be", 0.9621, 0.9156, 0.4078], ["O", 0.485, 0.9413, 0.7503], ["O", 0.442, 0.7633, 0.5114], ["O", 0.6071, 0.3043, 0.5842], ["O", 0.7374, 0.9889, 0.5107], ["Ta", 0.3909, 0.4933, 0.8521], ["O", 0.742, 0.1639, 0.7767], ["O", 0.3223, 0.4346, 0.3589], ["Ta", 0.1183, 0.41, 0.5251], ["N", 0.7426, 0.4131, 0.2309], ["O", 0.3872, 0.9669, 0.421], ["O", 0.4937, 0.1892, 0.6916], ["O", 0.765, 0.5656, 0.3677], ["O", 0.7078, 0.4177, 0.7404], ["Ta", 0.1353, 0.2456, 0.6371], ["O", 0.4125, 0.6133, 0.2852], ["O", 0.9972, 0.2944, 0.7516], ["N", 0.2605, 0.9342, 0.5147], ["N", 0.2272, 0.6444, 0.6769], ["Ta", 0.9243, 0.9107, 0.6736], ["Ta", 0.768, 0.5284, 0.3002], ["O", 0.7332, 0.2036, 0.6838], ["Be", 0.9677, 0.1517, 0.3775], ["Ta", 0.5135, 0.8212, 0.7892], ["O", 0.845, 0.4901, 0.5514], ["O", 0.7148, 0.3139, 0.3408], ["H", 0.6114, 0.8619, 0.2543], ["H", 0.8188, 0.4696, 0.2069], ["H", 0.7474, 0.3256, 0.2367], ["H", 0.6545, 0.3884, 0.2133], ["H", 0.5671, 0.5733, 0.9199], ["H", 0.1654, 0.4896, 0.8533], ["H", 0.7454, 0.8659, 0.8152], ["H", 0.3698, 0.822, 0.8691]]}, "structure_after_r2scan": {"lattice_angstrom": [[11.424, 0.0, 0.0], [-5.712, 9.894, 0.0], [0.0, 0.0, 27.218]], "sites_fractional": [["W", 0.1741, 0.6945, 0.0565], ["Se", 0.8414, 0.3603, 0.9946], ["Se", 0.8413, 0.3603, 0.1173], ["W", 0.3403, 0.0279, 0.0563], ["Se", 0.0082, 0.6949, 0.9949], ["Se", 0.007, 0.6939, 0.1177], ["W", 0.1736, 0.194, 0.0563], ["Se", 0.8404, 0.8612, 0.995], ["Se", 0.8402, 0.8613, 0.118], ["W", 0.3409, 0.5279, 0.0565], ["Se", 0.0075, 0.1942, 0.9949], ["Se", 0.0072, 0.194, 0.1178], ["W", 0.5071, 0.8616, 0.0558], ["Se", 0.1741, 0.5281, 0.9954], ["Se", 0.1742, 0.5277, 0.1179], ["W", 0.506, 0.3603, 0.0565], ["Se", 0.1734, 0.0273, 0.9949], ["Se", 0.1736, 0.0275, 0.1178], ["W", 0.6734, 0.6958, 0.0565], ["Se", 0.3398, 0.3608, 0.9951], ["Se", 0.3395, 0.3602, 0.1178], ["W", 0.8406, 0.0278, 0.0563], ["Se", 0.5067, 0.6946, 0.9946], ["Se", 0.5069, 0.6965, 0.1175], ["W", 0.6738, 0.1945, 0.0561], ["Se", 0.3399, 0.8614, 0.9948], ["Se", 0.341, 0.8615, 0.1176], ["W", 0.8422, 0.5272, 0.0559], ["Se", 0.5067, 0.1943, 0.9948], ["Se", 0.5072, 0.1944, 0.1178], ["W", 0.0068, 0.8608, 0.0564], ["Se", 0.6739, 0.5282, 0.9959], ["Se", 0.6754, 0.5282, 0.1168], ["W", 0.0078, 0.3608, 0.0563], ["Se", 0.6742, 0.0282, 0.9947], ["Se", 0.6735, 0.0277, 0.1175], ["O", 0.0015, 0.2178, 0.4985], ["O", 0.0059, 0.3054, 0.6584], ["O", 0.5323, 0.0265, 0.3258], ["O", 0.2691, 0.9099, 0.6707], ["O", 0.7265, 0.5085, 0.4596], ["Ta", 0.4336, 0.0685, 0.4819], ["Ta", 0.1182, 0.0447, 0.3149], ["O", 0.0741, 0.7041, 0.62], ["Ta", 0.8109, 0.1423, 0.6372], ["Ta", 0.2134, 0.1524, 0.7963], ["Ta", 0.2682, 0.5558, 0.3377], ["O", 0.7653, 0.1957, 0.2575], ["N", 0.4037, 0.8612, 0.8366], ["O", 0.0145, 0.823, 0.7007], ["N", 0.7704, 0.6809, 0.2731], ["O", 0.8487, 0.7887, 0.4412], ["O", 0.6017, 0.2186, 0.4491], ["O", 0.4933, 0.6808, 0.8403], ["Ta", 0.8765, 0.11, 0.7658], ["Ta", 0.9711, 0.4317, 0.3596], ["O", 0.6579, 0.8105, 0.2517], ["Ta", 0.8087, 0.8563, 0.3063], ["O", 0.4613, 0.2168, 0.3704], ["O", 0.7168, 0.9251, 0.8037], ["Ta", 0.5722, 0.8924, 0.5534], ["O", 0.2956, 0.292, 0.8419], ["Ta", 0.6386, 0.2273, 0.7399], ["O", 0.5155, 0.5341, 0.2004], ["O", 0.3195, 0.7535, 0.3456], ["O", 0.1377, 0.5208, 0.3924], ["O", 0.5341, 0.4401, 0.4015], ["O", 0.3714, 0.604, 0.5931], ["O", 0.2782, 0.4821, 0.8896], ["O", 0.77, 0.7436, 0.7043], ["O", 0.1094, 0.5157, 0.5756], ["O", 0.0077, 0.9706, 0.5179], ["O", 0.5576, 0.4908, 0.8924], ["O", 0.2661, 0.0569, 0.7442], ["O", 0.7641, 0.9925, 0.3203], ["O", 0.2805, 0.2831, 0.7448], ["O", 0.5352, 0.0371, 0.5256], ["Ta", 0.906, 0.0365, 0.4891], ["Ta", 0.9063, 0.6579, 0.5947], ["O", 0.8174, 0.2522, 0.586], ["O", 0.8614, 0.4358, 0.4154], ["Ta", 0.3631, 0.9312, 0.3545], ["O", 0.4042, 0.2071, 0.5088], ["O", 0.4797, 0.4814, 0.7879], ["O", 0.893, 0.8172, 0.6116], ["O", 0.9105, 0.0328, 0.4201], ["N", 0.9019, 0.2417, 0.3602], ["O", 0.4765, 0.6835, 0.7414], ["Ta", 0.556, 0.6012, 0.2591], ["O", 0.6173, 0.7502, 0.5621], ["O", 0.1167, 0.4625, 0.3025], ["Ta", 0.6492, 0.3552, 0.4036], ["Be", 0.7579, 0.3453, 0.5766], ["N", 0.852, 0.0249, 0.7054], ["O", 0.0499, 0.6979, 0.4514], ["Ta", 0.3108, 0.0889, 0.673], ["O", 0.2526, 0.0271, 0.8337], ["O", 0.0038, 0.5487, 0.7211], ["O", 0.2395, 0.4089, 0.6765], ["O", 0.1187, 0.0687, 0.6695], ["Ta", 0.4692, 0.6063, 0.5276], ["O", 0.1079, 0.9621, 0.4283], ["N", 0.5543, 0.445, 0.2969], ["Ta", 0.6864, 0.6444, 0.4173], ["Ta", 0.7313, 0.1464, 0.3189], ["O", 0.1594, 0.3009, 0.5745], ["O", 0.2236, 0.9518, 0.3273], ["O", 0.4708, 0.4487, 0.5537], ["Ta", 0.0861, 0.8666, 0.4851], ["O", 0.0233, 0.0879, 0.7973], ["O", 0.5191, 0.4953, 0.6859], ["Ta", 0.7001, 0.5545, 0.6989], ["O", 0.2833, 0.2026, 0.2958], ["O", 0.9382, 0.7125, 0.5247], ["O", 0.2791, 0.4907, 0.4984], ["O", 0.6586, 0.979, 0.6152], ["Ta", 0.9063, 0.5443, 0.4808], ["O", 0.9793, 0.9796, 0.2682], ["Ta", 0.4405, 0.2758, 0.574], ["Ta", 0.1275, 0.7404, 0.7023], ["O", 0.3768, 0.8502, 0.5889], ["Be", 0.3281, 0.9497, 0.571], ["Ta", 0.2561, 0.6649, 0.6091], ["O", 0.3494, 0.0767, 0.5988], ["O", 0.5624, 0.6336, 0.4657], ["N", 0.7738, 0.5408, 0.6411], ["O", 0.9983, 0.4459, 0.4889], ["O", 0.6803, 0.7409, 0.3608], ["O", 0.9313, 0.5304, 0.3102], ["O", 0.2035, 0.8026, 0.7632], ["O", 0.2336, 0.5018, 0.7607], ["Ta", 0.3517, 0.9677, 0.794], ["O", 0.3242, 0.2573, 0.633], ["Ta", 0.4119, 0.3362, 0.3409], ["O", 0.9527, 0.8853, 0.3515], ["Ta", 0.3811, 0.482, 0.7315], ["O", 0.5038, 0.153, 0.7892], ["O", 0.9473, 0.0832, 0.6191], ["O", 0.0875, 0.1525, 0.3559], ["Ta", 0.0997, 0.4519, 0.7117], ["Be", 0.9589, 0.913, 0.4081], ["O", 0.4829, 0.9343, 0.7511], ["O", 0.4401, 0.7597, 0.511], ["O", 0.6072, 0.3033, 0.5849], ["O", 0.7328, 0.981, 0.5125], ["Ta", 0.4261, 0.4932, 0.8536], ["O", 0.7428, 0.1637, 0.7773], ["O", 0.3163, 0.4288, 0.3613], ["Ta", 0.1118, 0.4017, 0.5257], ["N", 0.7386, 0.4143, 0.2302], ["O", 0.3856, 0.9642, 0.4215], ["O", 0.4928, 0.1853, 0.6924], ["O", 0.7599, 0.5599, 0.3684], ["O", 0.7055, 0.4164, 0.7411], ["Ta", 0.1333, 0.2387, 0.6378], ["O", 0.4069, 0.6094, 0.2866], ["O", 0.9974, 0.2918, 0.7523], ["N", 0.259, 0.9319, 0.5145], ["N", 0.2264, 0.6413, 0.677], ["Ta", 0.921, 0.9088, 0.6722], ["Ta", 0.7629, 0.5254, 0.3002], ["O", 0.7292, 0.1987, 0.6841], ["Be", 0.9622, 0.1471, 0.3783], ["Ta", 0.516, 0.8159, 0.7895], ["O", 0.8443, 0.4869, 0.5516], ["O", 0.7108, 0.31, 0.3415], ["H", 0.6084, 0.8585, 0.2517], ["H", 0.8189, 0.4698, 0.2076], ["H", 0.7379, 0.3239, 0.2356], ["H", 0.6546, 0.3959, 0.2111], ["H", 0.5949, 0.5053, 0.9258], ["H", 0.1874, 0.4063, 0.892], ["H", 0.7457, 0.8733, 0.8231], ["H", 0.3699, 0.8122, 0.8689]]}, "definitions": "The barrier for holes is the channel's valence edge less the insulator's, and that for electrons is the insulator's conduction edge less the channel's. By our own rule, the glass's valence edge passes over one filled level for every 20 anions, which in oxides usually puts it 0.2 to 0.7 eV under the highest, and with nitrogen can put it further. Its conduction edge passes over up to as many empty levels that are spread over fewer than ten atoms.", "run_times": ["r²SCAN and HSE06 on the channel in our DFT code, 2 runs (3 to 12 atoms): 24 to 45 s each on 16 vCPUs (AMD EPYC, Intel Xeon).", "melt, quench and vibrations of the glass with PET-MAD, 6 runs (97 atoms): 979 to 2,559 s each on 4 vCPUs (AMD EPYC, Intel Xeon).", "r²SCAN relaxation of the glass in our DFT code, 6 runs (97 atoms): 176 to 738 s each on 16 vCPUs (AMD EPYC, Intel Xeon).", "levels of the glass in our DFT code, once with HSE06 and twice with dielectric-dependent PBE0, 6 runs (97 atoms): 195 to 451 s each on 16 vCPUs (AMD EPYC).", "melt and quench of the film with PET-MAD, 16 runs (138 atoms): 1,253 to 2,501 s each on 4 vCPUs (AMD EPYC, Intel Xeon).", "relaxation of the sheet on the film with PET-MAD and D3, 16 runs (174 atoms): 424 to 708 s each on 4 vCPUs (AMD EPYC, Intel Xeon).", "r²SCAN+rVV10 relaxation of the stack in our DFT code, 16 runs (174 atoms): 92 to 639 s each on 16 vCPUs (AMD EPYC, Intel Xeon)."]}